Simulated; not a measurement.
{"formula": "Sr5SeS4", "space_group": "C2/m", "property": "point defect", "of": {"defect": "Sr vacancy", "site": ["Sr", "2a", 0, 0, 0]}, "method": {"name": "r²SCAN+rVV10 supercell at one k-point, searched from several starting structures in PBEsol, corrected for its size, and set against HSE06's band edges", "program": "VASP 6.6.1, with our DFT code for the band edges and the permittivity, and pydefect 0.10.1 for the correction", "known_error": "This sort of defect wasn't checked systematically, but donors' levels deeper than 0.1 eV were 0.4 eV from measured ones on average, and anion vacancies' 0.6 eV, and localised holes were up to 0.8 eV too deep; formation energies were 0.5 eV off for Schottky and Frenkel pairs, nearly all in halides, and a like calculation of neutral oxygen vacancies was 0.8 eV off."}, "notes": ["At a charge of 0 or above, the vacancy's holes can bond the anions around it in many ways. So further starting structures brought those anions together, or moved one towards the empty site. The most promising new structures, if any, were also relaxed in r²SCAN+rVV10, and count where it finds them clearly lower. A still lower one isn't ruled out.", "The remaining notes are on the crystal's structure and ground state.", "The gap in r²SCAN+rVV10 is typically 20 to 30% too narrow, by our tests."], "caution": "Some of these results are doubtful; see the notes after them.", "values": {"host_band_gap_eV": 3.29, "stable_charges": [2, -1, -2], "transition_levels": [{"charges": "+2/-1", "above_valence_band_eV": null, "below_conduction_band_eV": null}, {"charges": "-1/-2", "above_valence_band_eV": 0.88, "below_conduction_band_eV": 2.42, "kind": "hole localised at the defect"}], "formation_energy_with_fermi_level_at_valence_band_top_eV": {"+4": 2.85, "+3": 2.68, "+2": 2.37, "+1": 3.38, "0": 3.78, "-1": 3.78, "-2": 4.66}, "formation_energy_with_fermi_level_in_mid_gap_eV": 1.37, "growth_for_these_energies": {"favours_the_defect": "most", "chemical_potentials_from_elements_at_0_K_eV": {"Sr": -4.78}, "in_equilibrium_with": ["elemental Se", "solid SrSe from the Materials Project"]}, "opposite_growth": {"chemical_potentials_from_elements_at_0_K_eV": {"Sr": 0.0}, "in_equilibrium_with": ["elemental Sr"], "adds_to_formation_energy_eV": 4.78}, "unpaired_electrons": {"+2": 0, "-1": 1, "-2": 0}, "capture_of_a_carrier": {"charge_before": -1, "captures": "electron", "zero_phonon_line_eV": 2.42, "relaxation_energy_eV": 0.47, "mean_phonon_energy_meV": 22, "huang_rhys_factor": 21.2, "classical_barrier_to_nonradiative_capture_eV": 2.01, "emission_peak_if_radiative_eV": 1.94, "emission_width_at_300_K_eV": 0.38}}, "structure": {"cell": {"a": 14.216, "b": 4.285, "c": 10.502, "beta": 119.5}, "sites": [["Sr", "2a", 0, 0, 0], ["Sr", "4i", 0.2019, 0, 0.8045], ["Sr", "4i", 0.3969, 0, 0.6034], ["Se", "2c", 0, 0, 0.5], ["S", "4i", 0.2007, 0, 0.2981], ["S", "4i", 0.4008, 0, 0.0996]], "relaxed_in": "r²SCAN+rVV10", "starting_structure": "a calculated one from the Alexandria database"}, "ground_state": {"method": "r²SCAN+rVV10", "program": "our DFT code", "energy_above_hull_meV_per_atom": 5, "magnetic_order": "none"}, "notes_on_the_results": {"notes": ["Charges from +4 to −2 were calculated, in a supercell of 50 atoms whose images lie 10.5 Å apart. There, at one mean-value k-point, away from Γ, VASP relaxed 51 defect structures with PBEsol, and then, with r²SCAN+rVV10, the best at each charge that the defect held. A relaxation stops, often at its first step in the second functional, once it is predicted to gain under 4 meV more in the first or 8 meV in the second, and that gain is counted. One that runs out of steps may have up to 50 meV left. The size correction (after Kumagai and Oba) uses a static permittivity of 10.3. Of three sites it is on the one that is lowest at a charge of −2, by 0.07 and 0.08 eV in PBEsol. Its other charges were started only there, and on another site its levels may differ.", "Aligned by the mean electrostatic potential, HSE06's valence-band top lies 0.37 eV below r²SCAN+rVV10's, and its conduction-band bottom 0.21 eV above r²SCAN+rVV10's, whose gap is 2.71 eV with the supercell's settings. Unless it is said below, a deep level stays put while those edges move, so its depth changes by that edge's shift.", "The level (+2/−1) isn't settled, since if the localised hole comes out too deep, it comes out too near the valence band. The crossing (+2/−2) doesn't depend on that, and lies 0.57 eV above the valence-band top. At the level (−1/−2) the hole is localised on a single S (one with 5 Sr neighbours). Its energy is taken from the orbital that it empties, in the distorted cell with that orbital filled, since r²SCAN would spread it out, and moves with the valence-band top from r²SCAN to HSE06.", "At a charge of −2, its 6 nearest S (at first 3.02 Å away) move about 0.15 Å outwards. At a charge of +2, one S atom nearby moves 2.6 Å, into the empty site, and then has 2 S at 2.11 Å. At a charge of −1 the defect has the localised hole. 67% of its orbital is on one S. The S's 5 bonds to Sr, of 2.91 to 2.97 Å, lengthen by between 0.08 and 0.17 Å.", "At a charge of 0 it or the atoms near it can rearrange, but the best such structure that was found misses being stable by 0.47 eV where it comes nearest: one S atom nearby moves 1.1 Å towards the site, and then has 1 S at 2.13 Å, while one other S atom moves 1.1 Å towards the site.", "These energies put the crystal 5 meV per atom above its competing phases of other formulas, which is within the functional's error, so it is taken as level with them, which narrows the chemical potentials' range or fixes them.", "At a charge of −1 the defect can capture an electron from the conduction-band bottom, which frees 2.42 eV. The atoms then move, by 2.5 amu^½ Å in mass-weighted distance, and give 0.47 eV to phonons, so the emission peaks at 1.94 eV. Of that relaxation, 0.20 eV is the correction for the cell's size, mostly for the ions' polarisation beyond it. The motion and its forces are only those within the cell. By the forces that set off that motion, the phonons' mean energy is 22 meV, and so the Huang–Rhys factor is 21. That makes the band 0.24 eV wide at half its height in the cold, and 0.38 eV at 300 K. The two states' parabolas cross 2.0 eV up, which is the classical barrier to capture without light. Any error in HSE06's gap passes into these energies. Stiff modes rule the phonons' mean energy, so the Huang–Rhys factor is a lower bound. In our tests in GaN, this method's emission peaks were 0.15 to 0.9 eV too low.", "These numbers aren't settled, and are only for information. Counted from the valence-band top, the runs put the level (+2/−1) at 0.47 eV.", "With the Fermi level less than 0.96 eV below the conduction-band bottom its energy is below zero, so it would form until it had pushed the Fermi level back.", "The size correction reaches 2.1 eV, so the energy at a charge of +4 is less sure. Only the nearest neighbours are listed, so longer bonds may be left out. HSE06 often makes so wide a gap too narrow, by a few tenths of an eV or, in the widest, by over 2 eV, so levels may lie further from one edge or both than is given, and one just inside the true gap may be missed. The edges' error also passes into the formation energies of charged states, and of those with a shallow or localised carrier."]}, "run_times": {"this_property": ["Our DFT code, r²SCAN single point, 2 runs (10 atoms): 6 s (36 k-points) and 16 s (144 k-points) on 4 vCPUs (AMD EPYC).", "Our DFT code, r²SCAN single point with band energies (10 atoms, 36 k-points, bands at 86 k-points): 8 s on 16 vCPUs (AMD EPYC).", "Our DFT code, r²SCAN single point with band energies (10 atoms, 36 k-points, bands at 33 k-points): 13 s on 4 vCPUs (AMD EPYC).", "Our DFT code, HSE06 single point with band energies (10 atoms, 36 k-points, bands at 1 k-point): 43 s on 16 vCPUs (Intel Xeon).", "Our DFT code, r²SCAN single point with band energies (10 atoms, 81 k-points, bands at 4 k-points): 12 s on 4 vCPUs (Intel Xeon).", "Our DFT code, r²SCAN DFPT Γ-point phonons, permittivity and Born charges with their ground state (10 atoms, 36 k-points, further k-points of its own for the field's response): 22 s on 16 vCPUs (Intel Xeon).", "pydefect, finite-size charge corrections, 51 runs: 1 to 4 s each on 4 vCPUs (AMD EPYC), summing to 2.2 min.", "Its runs, timed or not, include those on the perfect crystal, and any on an element, but not those behind its hull of competing phases."]}}